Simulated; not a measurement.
{"formula": "Pb6LaO7Br", "space_group": "Cmcm", "property": "lattice thermal conductivity", "of": {"temperature_K": 600}, "method": {"name": "the phonons' Boltzmann equation with three-phonon, four-phonon and isotope scattering, and wave-like tunnelling between branches, on forces from r²SCAN+rVV10", "program": "The DFT code, phono3py 4.13 and FourPhonon 1.3, with our own scripts for the force constants", "known_error": "In our tests near 300 K, some in PBEsol, crystals that were too anharmonic for this method or had imaginary modes came out at 0.3 to 4 times the measured value."}, "notes": ["Wavevectors q are in the reciprocal axes of the conventional cell. After ≡ comes the shortest equivalent one.", "The vibrations are calculated without spin–orbit coupling, which can shift them with such heavy atoms.", "The remaining notes are on the crystal's structure and ground state.", "The gap in r²SCAN+rVV10 is typically 20 to 30% too narrow, by our tests.", "With spin–orbit coupling a gap in r²SCAN+rVV10 is usually too narrow, so it needn't be nearer the real one than the gap without."], "caution": "Some of these results are doubtful; see the notes after them.", "structure": {"cell": {"a": 9.592, "b": 15.97, "c": 8.158}, "sites": [["Pb", "8f", 0, 0.2346, 0.011], ["Pb", "8g", 0.2086, 0.6044, 0.25], ["Pb", "8g", 0.2401, 0.8658, 0.25], ["La", "4a", 0, 0, 0], ["O", "4c", 0, 0.8089, 0.25], ["O", "8g", 0.1548, 0.9913, 0.25], ["O", "16h", 0.1523, 0.1331, 0.0297], ["Br", "4b", 0, 0.5, 0]], "relaxed_in": "r²SCAN+rVV10", "starting_structure": "a measured one from the Crystallography Open Database"}, "values": {"conductivity_W_per_m_K": null}, "ground_state": {"method": "r²SCAN+rVV10", "program": "dft", "energy_above_hull_meV_per_atom": 0, "magnetic_order": "none"}, "notes_on_the_results": {"notes": ["The conductivity isn't settled, since at 600 K the calculated widths of its phonons are on average 16.5% of their frequencies, counting none as over 100%, and we trust this perturbation theory only up to 8%. The fitted force constants give no imaginary phonon.", "Much of the heat would pass by tunnelling between modes, which this method overestimates in a crystal of weakly bound layers, chains or molecules. The solution itself came to 0.47 W/(m K), as a mean over directions. That and the figures below may be far off, and count as no values. In our tests, crystals that were too anharmonic mostly came out at 0.4 to 0.9 times their measured conductivities, but CuI at 4 times. The force constants were fitted to the forces in 48 randomly displaced supercells, with Born charges found by perturbation theory with r²SCAN.", "By direction, the solution came to 0.33 W/(m K) along a, 0.36 along b and 0.72 along c. The lowest isn't settled, since much of it is tunnelling between modes, which this method overestimates across weakly bound layers or chains.", "The heat capacity is 1.92 MJ/(m³ K). In displacements as large as classical thermal motion's, the cubic forces are 26% of the harmonic ones. The strongest bonds set that figure, which says little of a loosely held atom. Over all the modes, most of which carry little heat, the phonons' widths are on average 16.5% of their frequencies. Four-phonon collisions make 24% of the scattering of those that carry the heat.", "Half of the heat is carried by phonons below 60 cm⁻¹, and nine tenths below 365, in a spectrum that reaches 568. Half is carried by free paths of over 1.1 nm, in modes that hold 2.6% of the heat capacity. Half is carried by phonons that are faster than 1.3 km/s, and half by those that live longer than 0.96 ps. These medians follow whichever modes still carry the heat, so more scattering can raise them.", "By frequency, in steps of 50 cm⁻¹ from zero, the shares of the heat are 46, 16, 13, 7, 2, 3, 3, 2, 2 and 2%, with 5% above 500. By branch, counted from the lowest at each wavevector, the first 6 carry 6, 21, 5, 3, 6 and 1%, and the other 84 together 58%.", "These are the 8 modes with the largest shares of the heat on this mesh of 210 wavevectors, each with its number of equivalent wavevectors, its frequency, speed and lifetime, and their joint share: branch 2 at q = (0, 0, 1/7), ×2, 9 cm⁻¹, 1.6 km/s, 29 ps, 4.8%; branch 1 at q = (0, 0, 1/7), ×2, 9 cm⁻¹, 1.5 km/s, 17 ps, 2.5%; branch 2 at q = (0, 1/3, 0), ×2, 10 cm⁻¹, 1.4 km/s, 16 ps, 2.4%; branch 2 at q = (1/5, 0, 1/7), ×4, 13 cm⁻¹, 1.3 km/s, 10 ps, 2.4%; branch 2 at q = (0, 1/3, 1/7), ×4, 13 cm⁻¹, 1.4 km/s, 8.9 ps, 2.3%; branch 5 at q = (1/5, 0, 1/7), ×4, 25 cm⁻¹, 2.5 km/s, 2.4 ps, 2.0%; branch 2 at q = (1/5, 0, 0), ×2, 10 cm⁻¹, 1.4 km/s, 11 ps, 1.8%; branch 5 at q = (1/5, 1/3, 1/7), ×8, 27 cm⁻¹, 1.9 km/s, 2.0 ps, 1.8%. The modes nearest Γ also stand for the longer waves that the mesh misses, so their shares, and those of the lowest frequencies, depend on the mesh. The four-phonon rates are sampled at random, so the lifetime and share of a mode that is scattered mostly that way can be far off.", "It would be 17% higher without four-phonon scattering, the same with one isotope of each element, and the same by relaxation times, which treat every collision as resisting the flow. Tunnelling between modes gives 67% of it, or 0.32 W/(m K), which is left out of the shares of the heat above. Our own correction for the longest sound waves, which phono3py's mesh samples poorly, gives 3% of the conductivity. In grains of 100 nm, whose walls scatter every phonon, it is 0.46 W/(m K), or 98% as much. That includes 0.32 W/(m K) of tunnelling, which was calculated again with the walls' scattering added to the modes' widths. Of the heat in those grains, tunnelling aside, half is carried below 66 cm⁻¹ and nine tenths below 369, and the lowest three branches carry 29%. Tunnelling isn't calculated again for the mean values without four-phonon scattering and with one isotope of each element, but is held at 0.32 W/(m K).", "By the fitted force constants, the lowest optical mode at Γ is 10 cm⁻¹, with 96% of its kinetic energy on Br; and the lowest mode of the waves that double the cell, at the zone-boundary point q = (1, 0, 0) ≡ (0, 1, 0), is 6 cm⁻¹, with 97% of its kinetic energy on Br. Under 40 cm⁻¹ the fit can be off by tens of cm⁻¹, and can hide a weak instability. A mode can be low because its atoms are heavy, so these shares needn't show which atom is held most loosely.", "At 600 K its phonons are strongly damped. Heat then also shifts their frequencies, which is left out, and can change the value by a third or more.", "In its harmonic spectrum, by frozen waves, a mode at Γ or on the zone's boundary is too soft, beside the calculation's noise, to be sure of its frequency or that it's real.", "The remaining notes are on the crystal's structure and ground state.", "The ground state's band edges weren't searched for again with spin–orbit coupling, so its gap with that may be too wide."]}, "run_times": {"this_property": ["Drawing of randomly displaced supercells: 2 s on 4 vCPUs (AMD EPYC).", "r²SCAN+rVV10 single point, 52 runs: from 12 s (90 atoms, 2 k-points) to 82 s (120 atoms, 4 k-points) on 16 vCPUs, summing to 30 min.", "r²SCAN DFPT permittivity and Born charges with their ground state (30 atoms, 36 k-points, further k-points of its own for the field's response): 69 s on 16 vCPUs (Intel Xeon).", "phono3py and FourPhonon, phonon Boltzmann transport with three-phonon scattering and randomly sampled four-phonon processes, after a fit of force constants to given forces (30 atoms, 210 three-phonon q-points): 4.2 min on 16 vCPUs (AMD EPYC).", "Together these used 9.5 vCPU-hours."]}}